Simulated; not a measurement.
{"reaction": "B(NEtMe)3 → BH(NEtMe)2 + MeN=CHMe", "what": "β-Hydride elimination from NEtMe in tris(ethylmethylamino)borane, in the gas", "ligands": {"NEtMe": "ethylmethylamido"}, "about": "Each species is calculated as one uncharged molecule in vacuum, in its lowest form found, whatever its form in a real solid, liquid or vapour. Molecules are chosen to fill series, and some have never been made.", "series": ["β-Hydride elimination from NEtMe in M(NEtMe)3, in the gas", "β-Hydride elimination from X in BX3, in the gas", "β-Hydride elimination from NEtMe in B(NEtMe)Z2, in the gas"], "method": {"program": "The DFT code, in Gaussian basis sets, with all electrons and scalar relativity (X2C).", "structures": "Shapes, conformers and spins were searched with the learned potential OrbMol-v2. The lowest few of each spin were then relaxed in PBE0-D3(BJ), which also gave the harmonic vibrations. That used x2c-TZVPPall on C and H, and the energies' basis on other atoms.", "energies": "Single points on those structures, each with a search for lower electronic states, in x2c-TZVPPall (quadruple zeta from K on) with added diffuse functions, and with no counterpoise correction. Open shells are unrestricted, and so is a singlet where that lowers it. Each species has the spin that is lowest in ωB97M-V, which is the main method. ωB97M(2) is a double hybrid.", "CCSD(T)": "On restricted Hartree–Fock orbitals, in x2c-TZVPPall, plus MP2's change on going to x2c-QZVPPall with added diffuse functions. Hf to Hg instead have cc-pwCVTZ-PP and cc-pwCVQZ-PP, with core potentials. The valence is correlated, with any shells just under it, and the rest is frozen. It isn't extrapolated to a complete basis.", "thermal_terms": "An ideal gas at 1 bar, of rigid rotors with PBE0-D3(BJ)'s unscaled harmonic vibrations. The entropy of modes under about 100 cm⁻¹ is damped by Grimme's formula. Only one conformer counts, so entropies and free energies of floppy molecules are rough. All the methods share these terms, and the spin–orbit shift.", "charges_and_bond_orders": "Intrinsic charges and spin populations come from the DFT code's own form of intrinsic atomic orbitals, and bond orders are Wiberg–Mayer indices in similar orbitals.", "spin_orbit_coupling": "Only degenerate radicals' first-order lowering is counted, from their PBE0 orbitals, or for a free atom from the DFT code's built-in PBE atom."}, "check_against_measurements": "This kind of step is unchecked, as the check had no such case. On 16 measured enthalpies of reductive elimination (of H2, CH4, SiH4 or a halogen, mostly from groups 13 and 14), ωB97M-V is off by a mean of 11 kJ/mol (3.7%), and passes the marks that were set beforehand.", "check_of_the_search": "Of 139 random reactions that were searched again, with 2.5 times the effort and other random starts, 0 of 263 species and 2 of 32 saddles came out over 4 kJ/mol lower. The largest fall in a barrier was 41 kJ/mol (13%). The reaction enthalpies moved by a mean of 0.1 kJ/mol (0.04%). That leaves out 1 whose repeat hadn't ended.", "products_less_reactants": {"enthalpy_at_298_K_kJ_per_mol": {"ωB97M-V": 139.7, "PBE0-D3(BJ)": 144.6, "r²SCAN-D4": 137.2, "ωB97M(2)": 137.9, "CCSD(T)": 135.8}, "agreement": "The 5 values agree on its sign. They span 9 kJ/mol, or 6% of ωB97M-V's.", "its_parts_kJ_per_mol": {"ωB97M-V electronic energy": 154.2, "spin–orbit shift": 0.0, "PBE0-D3(BJ) zero-point energy": -16.3, "heating to 298 K": 1.8}, "PBE0-D3(BJ)_entropy_at_298_K_J_per_mol_K": 196, "ωB97M-V_Gibbs_energy_at_1_bar_kJ_per_mol": {"298 K": 81, "500 K": 40, "700 K": -1}, "D3(BJ)_dispersion's_part_of_PBE0's_value_kJ_per_mol": 24.1}, "barrier": {"path": "One step, in the reactant's spin, in which a hydrogen moves from the ligand's β carbon to the centre, through a four-membered ring. No other mechanism was searched, and one may be faster.", "search": "It's the lowest found in 48 tries with the learned potential OrbMol-v2, refined in PBE0-D3(BJ). Only the potential's own saddle, which lies close by, was followed downhill to both sides.", "check_against_measurements": "This reaction counts as unchecked, as the check had too few cases like it. A check on 9 measured activation energies (of β-hydride elimination from alkyls of B, Al and Ga, and of the decay of SiH4, Si2H6 and GeH4) missed its marks, as only 5 gave a saddle in PBE0. With ωB97M-V added for such saddles, 9 of the same cases give one, and ωB97M-V is off by a mean of 10 kJ/mol (6.3%), and most on Si2H6, whose saddle lies under its products. Its changes between like molecules are 83% off, and too few are clear for a verdict.", "from_the_separate_reactants_to_the_saddle_without_tunnelling": {"enthalpy_at_298_K_kJ_per_mol": {"ωB97M-V": 283.4, "PBE0-D3(BJ)": 277.3, "r²SCAN-D4": 268.3, "ωB97M(2)": 287.2, "CCSD(T)": 287.0}, "agreement": "The 5 values agree on its sign. They span 19 kJ/mol, or 7% of ωB97M-V's.", "its_parts_kJ_per_mol": {"ωB97M-V electronic energy": 300.9, "spin–orbit shift": 0.0, "PBE0-D3(BJ) zero-point energy": -17.8, "heating to 298 K": 0.2}, "PBE0-D3(BJ)_entropy_at_298_K_J_per_mol_K": 12, "ωB97M-V_Gibbs_energy_at_1_bar_kJ_per_mol": {"298 K": 280, "500 K": 277, "700 K": 275}, "D3(BJ)_dispersion's_part_of_PBE0's_value_kJ_per_mol": -3.6}, "saddle_in_PBE0-D3(BJ)": {"imaginary_wavenumber_cm⁻¹": 560, "breaking": [{"bond": "C–H", "length_Å": 1.766, "order": 0.17}, {"bond": "B–N", "length_Å": 1.729, "order": 0.57}], "forming": [{"bond": "B–H", "length_Å": 1.31, "order": 0.65}], "moving_hydrogen's_intrinsic_charge_e": -0.04, "centre's_intrinsic_charge_e": 0.22, "atoms_Å": "B 0.000 0.000 0.000; C -0.869 -2.753 1.469; C 0.484 -2.192 1.043; N 0.471 -1.388 -0.159; C 0.267 -2.148 -1.360; H -1.297 -3.403 0.703; H -1.577 -1.944 1.659; H -0.773 -3.341 2.385; H 1.188 -3.022 0.898; H 0.883 -1.576 1.853; H 1.024 -2.937 -1.444; H -0.716 -2.648 -1.419; H 0.370 -1.497 -2.228; C -2.324 1.746 -1.420; C -1.327 0.640 -1.414; N -0.022 0.766 -1.549; C 0.531 2.104 -1.610; H -2.503 2.036 -2.462; H -1.968 2.623 -0.885; H -3.271 1.415 -0.997; H -1.721 -0.356 -1.601; H -1.276 0.120 0.273; H 0.163 2.622 -2.499; H 0.304 2.716 -0.731; H 1.613 2.027 -1.691; C 0.289 1.525 3.358; C -0.021 1.745 1.884; N 0.660 0.843 0.998; C 2.091 0.983 0.955; H 1.346 1.682 3.579; H 0.029 0.506 3.653; H -0.282 2.220 3.978; H 0.214 2.796 1.632; H -1.095 1.625 1.726; H 2.563 0.730 1.912; H 2.496 0.303 0.206; H 2.406 2.008 0.703"}}, "rates": {"method": "Transition-state theory for this one path, with no tunnelling or recrossing. It's capped where the step or its reverse would outrun the collisions of hard spheres 5 Å across. It's the forward rate alone, in the high-pressure limit, so a small molecule at a reactor's pressure can be far slower, and a surface far faster. The rates aren't checked against measurements, and an error of 10 kJ/mol changes one 8-fold at 300 °C. The methods share their entropies, whose error can be tenfold too, and isn't in the spread.", "200 °C": {"log10_of_the_rate_per_s": {"ωB97M-V": -17.6, "PBE0-D3(BJ)": -17.0, "r²SCAN-D4": -16.0, "ωB97M(2)": -18.1, "CCSD(T)": -18.1}, "spread_across_methods_in_powers_of_ten": 2.1, "in_ωB97M-V": {"set_by": "the saddle", "ΔH_kJ_per_mol": 283, "log10_of_the_prefactor_of_exp(−ΔH/RT)_per_s": 13.6}}, "300 °C": {"log10_of_the_rate_per_s": {"ωB97M-V": -12.1, "PBE0-D3(BJ)": -11.6, "r²SCAN-D4": -10.7, "ωB97M(2)": -12.5, "CCSD(T)": -12.4}, "spread_across_methods_in_powers_of_ten": 1.7, "in_ωB97M-V": {"set_by": "the saddle", "ΔH_kJ_per_mol": 283, "log10_of_the_prefactor_of_exp(−ΔH/RT)_per_s": 13.7}}, "400 °C": {"log10_of_the_rate_per_s": {"ωB97M-V": -8.2, "PBE0-D3(BJ)": -7.7, "r²SCAN-D4": -7.0, "ωB97M(2)": -8.5, "CCSD(T)": -8.5}, "spread_across_methods_in_powers_of_ten": 1.5, "in_ωB97M-V": {"set_by": "the saddle", "ΔH_kJ_per_mol": 283, "log10_of_the_prefactor_of_exp(−ΔH/RT)_per_s": 13.8}}}, "species": [{"species": "B(NEtMe)3", "name": "tris(ethylmethylamino)borane", "formula": "C9H24BN3", "spin": "singlet", "starts_relaxed": {"by the learned potential": 48, "by DFT, until clearly higher": 2}, "in_PBE0-D3(BJ)": {"bonds_to_the_centre": [{"ligand": "NEtMe", "count": 3, "distances_Å": {"B–N": 1.437}, "bond_order": 1.12, "relaxed_force_constant_N_per_m": 522, "ligand's_intrinsic_charge_e": -0.12}], "angles_degrees": {"N–B–N": [120]}, "centre's_charge_e": {"intrinsic": 0.35, "Bader": 2.24}, "dipole_moment_D": 0.03, "highest_filled_level_eV": -5.83, "orbital_gap_eV": 5.58, "zero_point_energy_kJ_per_mol": 891.3, "entropy_at_298_K_J_per_mol_K": 534, "strongest_harmonic_infrared_bands_[cm⁻¹,km/mol]": [[1318, 217], [1467, 324], [1534, 301], [2976, 210], [2991, 306]], "atoms_Å": "B 0.000 0.000 0.000; C -1.037 -3.088 1.459; C 0.193 -2.249 1.144; N 0.052 -1.436 -0.040; C -0.030 -2.179 -1.270; H -1.258 -3.803 0.664; H -1.912 -2.448 1.591; H -0.886 -3.656 2.379; H 1.065 -2.912 1.045; H 0.391 -1.589 1.989; H 0.814 -2.876 -1.352; H -0.949 -2.772 -1.365; H 0.014 -1.497 -2.118; C -3.258 1.019 -1.045; C -2.043 0.211 -1.478; N -0.795 0.717 -0.958; C -0.407 2.001 -1.480; H -3.213 2.048 -1.404; H -3.331 1.043 0.045; H -4.173 0.572 -1.440; H -2.008 0.177 -2.577; H -2.164 -0.815 -1.133; H -0.415 1.987 -2.578; H -1.063 2.822 -1.164; H 0.604 2.242 -1.155; C -0.001 1.857 3.048; C 0.323 1.962 1.565; N 0.767 0.719 0.979; C 2.045 0.257 1.454; H 0.873 1.577 3.638; H -0.778 1.108 3.217; H -0.361 2.816 3.429; H 1.085 2.742 1.418; H -0.571 2.289 1.034; H 2.038 -0.049 2.508; H 2.372 -0.597 0.863; H 2.800 1.048 1.352"}}, {"species": "BH(NEtMe)2", "name": "bis(ethylmethylamino)borane", "formula": "C6H17BN2", "spin": "singlet", "starts_relaxed": {"by the learned potential": 32, "by DFT, until clearly higher": 3}, "in_PBE0-D3(BJ)": {"bonds_to_the_centre": [{"ligand": "H", "count": 1, "distances_Å": {"B–H": 1.202}, "bond_order": 0.95, "relaxed_force_constant_N_per_m": 355, "ligand's_intrinsic_charge_e": -0.02}, {"ligand": "NEtMe", "count": 2, "distances_Å": {"B–N": 1.416}, "bond_order": 1.23, "relaxed_force_constant_N_per_m": 581, "ligand's_intrinsic_charge_e": -0.07}], "angles_degrees": {"H–B–N": [116], "N–B–N": [127]}, "centre's_charge_e": {"intrinsic": 0.15, "Bader": 2.11}, "dipole_moment_D": 1.02, "highest_filled_level_eV": -5.86, "orbital_gap_eV": 5.67, "zero_point_energy_kJ_per_mol": 622.2, "entropy_at_298_K_J_per_mol_K": 436, "strongest_harmonic_infrared_bands_[cm⁻¹,km/mol]": [[1562, 486], [2560, 129], [2994, 147], [3004, 127], [3125, 146]], "atoms_Å": "B 0.000 0.000 0.000; H 0.242 -1.145 -0.275; C -3.055 -0.019 -1.711; C -1.551 -0.010 -1.934; N -0.814 0.709 -0.916; C -0.963 2.142 -0.989; H -3.467 0.993 -1.705; H -3.297 -0.489 -0.756; H -3.558 -0.575 -2.505; H -1.333 0.433 -2.916; H -1.180 -1.036 -1.955; H -0.927 2.461 -2.037; H -1.910 2.506 -0.573; H -0.149 2.639 -0.467; C 2.972 0.411 1.805; C 1.607 -0.256 1.871; N 0.561 0.491 1.204; C 0.156 1.684 1.906; H 2.963 1.395 2.277; H 3.287 0.536 0.767; H 3.720 -0.195 2.321; H 1.327 -0.405 2.923; H 1.661 -1.242 1.409; H 0.849 2.525 1.778; H -0.831 2.005 1.580; H 0.096 1.475 2.980"}}, {"species": "MeN=CHMe", "name": "N-methylethanimine", "formula": "C3H7N", "smiles": "CC=NC", "spin": "singlet"}], "run_times": ["search over shapes, conformers and spins, with the learned potential OrbMol-v2, 3 runs (11 to 37 atoms): 27 to 288 s each on 4 vCPUs (AMD EPYC).", "PBE0-D3(BJ) relaxations and vibrations, in the DFT code (37 atoms): 252 s on 16 vCPUs (AMD EPYC).", "single points in four functionals, with PBE0's charges and bond orders, in the DFT code, 2 runs (37 atoms): 168 to 185 s each on 16 vCPUs (AMD EPYC).", "PBE0-D3(BJ) relaxations and vibrations, in the DFT code (26 atoms): 203 s on 8 vCPUs (AMD EPYC).", "single points in four functionals, with PBE0's charges and bond orders, in the DFT code (26 atoms): 147 s on 8 vCPUs (AMD EPYC).", "PBE0-D3(BJ) relaxations and vibrations, in the DFT code (11 atoms): 15 s on 4 vCPUs (AMD EPYC).", "single points in four functionals, with PBE0's charges and bond orders, in the DFT code (11 atoms): 34 s on 4 vCPUs (AMD EPYC).", "CCSD(T) in a triple-zeta basis, and MP2 in a quadruple-zeta one, in the DFT code, 2 runs (37 atoms): 53 to 59 s each on one H200.", "CCSD(T) in a triple-zeta basis, and MP2 in a quadruple-zeta one, in the DFT code (26 atoms): 489 s on 32 vCPUs (AMD EPYC).", "CCSD(T) in a triple-zeta basis, and MP2 in a quadruple-zeta one, in the DFT code (11 atoms): 12 s on 8 vCPUs (AMD EPYC).", "search for the saddle point, with the learned potential OrbMol-v2 (37 atoms): 1,414 s on 4 vCPUs (AMD EPYC).", "PBE0-D3(BJ) saddle search and vibrations, in the DFT code (37 atoms): 204 s on 16 vCPUs (AMD EPYC)."]}